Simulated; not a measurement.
{"formula": "Na3CeF8", "space_group": "Pm-3m", "property": "magnetic ground state among collinear orders", "method": {"name": "r²SCAN", "program": "dft", "known_error": "On oxides and halides that come out as metals without a U in our tests, it told rightly whether a magnet has a net moment or is an antiferromagnet in 25 of 44, and gave moments to 32 of 38 that have no magnetic order. Its competing phases and elements may have used any of our builds. Put on one zero, their energies agreed within 0.13 meV per atom in nine of ten, but about one magnetic run in fifty ended in another state."}, "notes": ["The moments are spins alone, and a site's is that within a sphere whose radius is about 0.4 of its atom's shortest bond.", "r²SCAN leaves the 4f electron of trivalent Ce at the Fermi level, which can make an insulator a metal. A partly filled 4f shell has several states in r²SCAN, and a calculation can end in one that is up to 0.1 eV per atom above the lowest.", "Without a U, r²SCAN can turn an insulating oxide or halide with moments into a metal.", "r²SCAN can give a metal moments that are too large, or that the real one lacks, and can choose the wrong order."], "caution": "Some of these results are doubtful; see the notes after them.", "values": {"magnetic_order": "ferromagnetic", "kind_of_order_is_decided_in_this_method": false, "net_moment_μB_per_formula_unit": 1.0, "magnetisation_T": 0.072, "site_moments_μB": {"Ce": -0.04, "F": 0.13}, "spin_polarisation_at_fermi_level_percent": -100, "whole_band_gap_of_the_insulating_spin_eV": 3.34, "list_of_orders": [{"order": "parallel spins", "energy_meV_per_magnetic_atom": 0}, {"order": "no moments", "energy_meV_per_magnetic_atom": 7.0}]}, "structure": {"cell": {"a": 5.439}, "sites": [["Na", "3c", 0, 0.5, 0.5], ["Ce", "1a", 0, 0, 0], ["F", "8g", 0.2399, 0.2399, 0.2399]], "relaxed_in": "r²SCAN", "starting_structure": "a calculated one from the Alexandria database"}, "ground_state": {"method": "r²SCAN", "program": "dft", "energy_above_hull_meV_per_atom": 50}, "notes_on_the_results": {"notes": ["By their coarse meshes of k-points, the list's energies can be several meV off.", "The polarisation is averaged over about 0.1 eV, and is negative since it favours the minority spin.", "The magnetic order is undecided, since a rougher run with opposed spins, which are slight within the atomic spheres, ended near or below parallel spins and wasn't followed up. The values are for the lowest of the other states.", "No state is clearly lower than this one, of those found from seven collinear starts. The list's distances and energies, per F, are from rougher runs with fewer k-points, on the structure relaxed from parallel spins. With the full k-points, and relaxed only where that promised a gain, the best other state lies 6.2 meV per F higher. One rougher run, whose opposed spins are slight within the atomic spheres, ended 3.1 meV per F above parallel spins, and isn't counted among the other states. So parallel spins may lead by less or not at all.", "The ground state's Fermi level lies about 0.2 eV below a gap of about 2.9 eV, with 1 hole between them for every 12 atoms. It is a half-metal, with its gap in the majority spin."]}}